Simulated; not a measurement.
{"formula": "NaInThBr6", "space_group": "P-31c", "property": "orbital make-up of the electronic states", "method": {"name": "r²SCAN+rVV10, with Löwdin's projections of the states", "program": "our DFT code", "known_error": "In our tests on 61 crystals, our DFT code and VASP agreed within 0.05 eV on a centre and 1 point on a share nine times in ten, but another choice of orbitals often changes a share by 10 to 60% of itself, and typically moves a centre by 0.1 eV, or by 0.3 for an early metal's d and 0.7 for a metal's p."}, "notes": ["Our DFT code projects the states on free atoms' orbitals, made orthogonal by Löwdin's method, and our own script averages over energy, so counts and shares are approximate.", "A shell's centre is the mean energy of the middle 80% of its filled states, over all its element's atoms, and its marks are the means around their 10% and 90% points. Its count includes its share of the bonds, so a formally empty shell has one too.", "Energies are from the valence-band top, and states are counted down to −12 eV, or −17 for In 5s, In 5p, Th 6d and Br 4p. A shell may have gaps between its marks, so its centre is a mean and needn't be a level. Weight in a distant band can pull a mark far out, and the centre too.", "The shares of the highest filled and the lowest empty state are means over any states that are degenerate with them. Those within 0.3 eV can differ, since a flatter band nearby can outweigh that state.", "In reality the 5f states of Th are much changed by spin–orbit coupling and by correlation, which are left out, so their figures are only a rough guide.", "The rest of the states lies in shells that aren't named, such as most elements' outer s, or in no orbital, as between the atoms. Most metals' empty p shells aren't projected on, so their neighbours' counts and shares take in part of that weight.", "The d shell of Th is wide enough to take in part of the neighbours' states, so its weight in the filled states can be too high.", "The f shell of Th is empty in the free atom, so its count is mixed in from other states, and its weight in the filled states depends much on the projection.", "r²SCAN puts the empty f levels of Th too low, so their share of the lowest empty states can be too high.", "These states are calculated without spin–orbit coupling, which would split Br 4p, In 5p, Th 5f and Th 6d.", "The remaining notes are on the crystal's structure and ground state.", "The gap of a halide in r²SCAN+rVV10 is typically 25 to 35% too narrow, by our tests.", "With spin–orbit coupling a gap in r²SCAN+rVV10 is usually too narrow, so it needn't be nearer the real one than the gap without."], "structure": {"cell": {"a": 7.46, "c": 13.536}, "sites": [["Na", "2c", "1/3", "2/3", 0.25], ["In", "2b", 0, 0, 0], ["Th", "2d", "2/3", "1/3", 0.25], ["Br", "12i", 0.0088, 0.3697, 0.6286]], "relaxed_in": "r²SCAN+rVV10", "starting_structure": "a calculated one from the Alexandria database"}, "values": {"filled_shells": {"In 5s": {"electrons_per_atom": 1.9, "centre_eV": -2.29, "lower_mark_eV": -4.5, "upper_mark_eV": -0.3}, "In 5p": {"electrons_per_atom": 0.8, "centre_eV": null, "lower_mark_eV": null, "upper_mark_eV": -2.2}, "Th 6d": {"electrons_per_atom": 2.1, "centre_eV": null, "lower_mark_eV": null, "upper_mark_eV": -2.2}, "Th 5f": {"electrons_per_atom": 0.6, "centre_eV": -2.14, "lower_mark_eV": -2.8, "upper_mark_eV": -1.2}, "Br 4p": {"electrons_per_atom": 5.4, "centre_eV": -2.49, "lower_mark_eV": -3.6, "upper_mark_eV": -1.7}}, "shares_within_0.3_eV_of_the_valence_band_top_percent": {"Br 4p": 47, "In 5s": 46, "Th 5f": 3, "Th 6d": 1, "the rest": 3}, "shares_within_0.3_eV_of_the_conduction_band_bottom_percent": {"Th 5f": 88, "In 5p": 4, "Th 6d": 3, "Br 4p": 3, "the rest": 2}, "shares_of_the_highest_filled_state_percent": {"Br 4p": 50, "In 5s": 45, "Th 5f": 3, "the rest": 2}, "shares_of_the_lowest_empty_state_percent": {"Th 5f": 95, "In 5p": 4, "the rest": 1}}, "ground_state": {"method": "r²SCAN+rVV10", "program": "our DFT code", "energy_above_hull_meV_per_atom": 39, "magnetic_order": "none"}, "notes_on_the_results": {"notes": ["Part of In 5p lies far down, among the s bands, which pull its lower mark down to −14.5 eV, and can pull its centre too, which comes out at −4.77 eV, so neither is given as a value.", "Part of Th 6d lies far down, among the s bands, which pull its lower mark down to −14.7 eV, and can pull its centre too, which comes out at −4.38 eV, so neither is given as a value."]}, "run_times": {"this_property": ["Our DFT code, r²SCAN+rVV10 single point with density of states (18 atoms, 48 k-points, 324-point k-mesh for the density of states): 31 s on 16 vCPUs (Intel Xeon)."]}}